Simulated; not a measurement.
{"formula": "Ag3BiSe4", "space_group": "C2/m", "property": "surface energy and work function", "of": {"face": "(4 2 -1)", "termination": "Se, with Ag3BiSe2 at 0.15 Å beneath it as cut"}, "method": {"name": "r²SCAN on a slab", "program": "dft", "known_error": "In our r²SCAN tests, work functions were 0.2 eV too low on average and up to 0.7 (37 faces of 16 crystals), and five elements' mean surface energies within 21% of measurement; compounds' are untested."}, "notes": ["The surface stress is rough: in our test on one face of a metal, it went from 0.8 to 1.9 N/m with the mesh and the thickness.", "The slab is bare and stoichiometric. A learned potential (PET-OMat) chose its cut and starting positions, from which r²SCAN relaxed it. A reconstruction may have been missed, and no other thickness was tried.", "The values leave out spin–orbit coupling."], "caution": "Some of these results are doubtful; see the notes after them.", "values": {"surface_energy_J_per_m2": 0.35, "work_function_eV": 4.99, "tensile_surface_stress_averaged_over_directions_N_per_m": 0.4, "outer_atoms_move_out_from_slab_middle_A": {"Se": 0.78}}, "structure": {"cell": {"a": 11.032, "b": 8.069, "c": 4.183, "beta": 90.65}, "sites": [["Ag", "2a", 0, 0, 0], ["Ag", "4f", 0.25, 0.25, 0.5], ["Bi", "2b", 0, 0.5, 0], ["Se", "4h", 0, 0.2435, 0.5], ["Se", "4i", 0.24, 0, 0.8864]], "relaxed_in": "r²SCAN", "starting_structure": "a calculated one from the Alexandria database", "slab": {"atoms": 48, "thickness_A": 12.0, "surface_cell": {"a": 7.98, "b": 11.62, "gamma": 88.8}}}, "ground_state": {"method": "r²SCAN", "program": "dft", "energy_above_hull_meV_per_atom": 28, "magnetic_order": "none"}, "notes_on_the_results": {"notes": ["Relaxing forms new Se–Se bonds of 2.40 Å.", "It moves Ag atoms by up to 1.8 Å, so the values are of a face that has rearranged, and may no longer end as it was cut.", "The atoms of so soft a crystal can stay where the learned potential left them, with forces under the limit, so the outer atoms' moves are unsure.", "The cut breaks 10.8 Ag–Se (2.59 to 2.87 Å) and 4.3 Bi–Se (2.90 to 2.94 Å) bonds per nm², besides 2.2 Ag–Se (3.27 Å) contacts, for the two new faces together."]}, "run_times": {"this_property": ["The learned potential PET-OMat, first guess at the structure, which DFT may not use (8 atoms): 9 s on 4 vCPUs (AMD EPYC).", "The learned potential PET-OMat, screening and relaxations of candidate slabs, 4 runs (at most 112 atoms): from 1.7 min (1 face) to 9.1 min (13 faces) on 16 vCPUs (AMD EPYC), summing to 15 min.", "r²SCAN relaxation in a fixed cell, 3 runs (cell with vacuum): from 65 s (32 atoms, 25 k-points, 5 steps) to 2.0 min (48 atoms, 20 k-points, 7 steps) on 16 vCPUs (AMD EPYC), summing to 4.3 min.", "r²SCAN single point, 6 runs: from 35 s (8 atoms, 1,092 k-points) to 70 s (48 atoms, 35 k-points, cell with vacuum) on 16 vCPUs (AMD EPYC), summing to 5.1 min.", "Together these used 6.6 vCPU-hours.", "These runs were for 3 cuts of its faces together."]}}